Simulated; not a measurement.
{"formula": "KCaYBr6", "space_group": "P-31c", "property": "spin–orbit splittings at the band edges", "method": {"name": "r²SCAN with spin–orbit coupling", "program": "dft", "known_error": "In our tests on 11 semiconductors with no atom heavier than tellurium, r²SCAN's split-off energies were typically 5% under the measured ones (in Carrier and Wei, arXiv:cond-mat/0403409), while its gaps are usually too narrow, and its spin splittings have had only one test against measurement (Sakano et al., arXiv:1205.3005)."}, "notes": ["The bands, and so the gap, were made self-consistent with spin–orbit coupling, with no atom moved.", "The crystal has an inversion, which with time reversal keeps every level twofold, so no band's spins are split.", "The remaining notes are on the crystal's structure and ground state.", "The gap of a halide in r²SCAN+rVV10 is typically 25 to 35% too narrow, by our tests."], "values": {"r²SCAN_gap_without_the_coupling_eV": 4.9, "r²SCAN_gap_with_the_coupling_eV": 4.8, "valence_top_at": "Γ", "conduction_bottom_at": "M", "valence_spin_splitting_meV": 0, "valence_spin_splitting_coefficient_α_eV_Å": 0, "conduction_spin_splitting_meV": 0, "conduction_spin_splitting_coefficient_α_eV_Å": 0}, "structure": {"cell": {"a": 7.343, "c": 13.615}, "sites": [["K", "2b", 0, 0, 0], ["Ca", "2c", "1/3", "2/3", 0.25], ["Y", "2d", "2/3", "1/3", 0.25], ["Br", "12i", 0.0088, 0.3718, 0.6312]], "relaxed_in": "r²SCAN+rVV10", "starting_structure": "a calculated one from the Alexandria database"}, "ground_state": {"method": "r²SCAN+rVV10", "program": "dft", "energy_above_hull_meV_per_atom": 10, "magnetic_order": "none"}, "notes_on_the_results": {"notes": ["Without the coupling, neither edge is a threefold level that lies clear of the other bands, so no split-off energy is given."]}, "run_times": {"this_property": ["r²SCAN single point, 2 runs (18 atoms): 13 s (18 k-points) and 21 s (75 k-points) on 4 vCPUs (Intel Xeon).", "r²SCAN single point with band energies, 2 runs (18 atoms, 18 k-points): 7 s (bands at 30 k-points) and 17 s (bands at 24 k-points) on 16 vCPUs.", "r²SCAN+SOC single point with band energies (18 atoms, 18 k-points, with a search for the band edges over many further k-points): 13 s on 16 vCPUs (Intel Xeon).", "Together these used 12 vCPU-minutes."]}}